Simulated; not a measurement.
{"property": "XPS core-level shifts at a defect", "host": "wurtzite GaN", "formula": "GaN", "space_group": "P6_3mc", "defect": "P on a site of N next to an interstitial Ga", "symbol": "P_N–Ga_i(+3)", "charge": 3, "series": ["Core-level shifts of P in wurtzite GaN", "Core-level shifts of the host's atoms around a guest on a site of N next to an interstitial Ga in wurtzite GaN"], "method": "Every value is calculated by DFT, and not measured, in the plane-wave PAW program VASP 6.6.1. The cell has 156 sites, on a lattice from r²SCAN in our DFT code, with one mean-value k-point, a cutoff of 410 eV, a finer grid for the density than usual and the PAW files Ga_d_GW, N and P_GW. The start is the lowest state of this charge in an earlier search of many sites, shapes and spins, in r²SCAN and HSE06. Its relaxation is in the meta-GGA r²SCAN, as a closed shell. That state's bonds, charges and core levels are used to choose at most three atoms, within 5.5 Å of the defect. On that structure, r²SCAN, the screened hybrid HSE06 and the GGA PBEsol give each one's binding energy as the difference of two total energies (ΔSCF), without and with a whole core hole. Its electron leaves the cell, the valence electrons relax, and the atoms and the other core electrons are held. The hole has no spin, and there is no spin–orbit coupling. Such an energy holds a constant of the PAW file, so only its shift is given, from a reference in the same supercell. Our own code aligns each cell with the perfect one by its far atoms' core levels, and takes out the potential of a charged defect's images, as Kumagai and Oba's point charges (Phys. Rev. B 89, 195205) in the crystal's calculated static permittivity. Bader charges are from critic2, with the smooth valence density summed in the whole density's basins, so they can differ from all-electron ones. The warm-ups start from neutral atoms' density, which in a charged cell draws a harmless warning from VASP's mixer (BRMIX).", "definitions": "A positive shift is to a higher binding energy. It's that between two peaks of one sample, with one Fermi level, in the limit of few defects. A defect that moves the Fermi level also moves all the peaks together, which isn't counted. A charged defect's own potential is counted, with no screening by free carriers or by a nearby defect of the other sign. The initial-state part is from the Kohn–Sham core level in the ground state, and the screening part is the rest, which is negative where the electrons screen the hole better than at the reference. The final state is the one that an SCF with a closed shell reached, and there are no satellites, widths or intensities. Few atoms lie beside a dilute defect, so a shift doesn't show that its peak could be seen. A small v is a vacancy.", "lab_check": "This method missed its lab check, whose mark was a mean miss of 25%. On 36 shifts of a host's atom with one or two known bonds changed, r²SCAN's mean miss was 0.63 eV, or 56% of the measured shifts' mean size (59% in HSE06 and 52% in PBEsol). Of the 34 that were measured at 0.3 eV or more, it gave 33 the right sign and 1 almost no shift, but it gave the smaller shift of Si–H in silicon the wrong sign. All are lines of O, C, Si, Ge or As, so no metal's line was checked, and none was measured at a lone defect in a bulk crystal. They are of the same bond at a surface, at an interface or in a film, where its strain, screening and charge differ. Our shift was too large in 13 of the 14 where our defect was charged (mostly O–H), and too small in 15 of the 22 where it was neutral. On 6 shifts between two forms of a guest, mostly in heavily doped or implanted samples, r²SCAN's mean miss was 2.55 eV (89%), with every sign right. Most of that miss is from two shifts in SiO₂ between forms of opposite charge, which it made about 2.5 times too large.", "known_error": "In our tests in r²SCAN, a cell about twice as large moved 35 shifts at 16 charged defects by a mean 0.02 eV (1.5% of their mean size) and at most 0.08, and 12 shifts at 6 neutral ones by a mean 0.04 eV (6%) and at most 0.15, at a deep defect in silicon. A cutoff of 600 eV with harder PAW files for the light elements moved 20 shifts by a mean 0.01 eV (0.7%). Like atoms' core levels in the perfect cells differ by up to 0.04 eV, and mostly by under 0.01, so a shift of under 0.1 eV means little. Searching 61 defects again, with three times the random moves, found a lower state at 7 of their 183 stable charges (4%).", "notes": ["In our tests on a few gas molecules, the frozen core of this PAW file for P made P 2p shifts about 8% larger than all-electron ΔSCF's in PySCF."], "lines": [{"line": "P 2p", "atom": "P2", "which": "the defect's own P", "neighbours_in_r²SCAN": "5 Ga at 2.24 to 2.42 Å", "Bader_charge_in_r²SCAN_e": -1.06, "against": "the line of P_Ga(+2) in the same crystal", "shift_eV": {"r²SCAN": -4.35, "HSE06": -4.44, "PBEsol": -3.98}, "agreement_between_methods": "The three methods agree on the sign. They span 0.46 eV, or 11% of their mean size.", "parts_in_r²SCAN_eV": {"initial_state": -3.75, "screening": -0.6}, "alignment_and_images_included_in_r²SCAN_eV": 0.47, "reference_sites_in_r²SCAN": [{"neighbours": "4 N at 1.69 to 1.70 Å", "Bader_charge_e": 3.33}]}, {"line": "Ga 2p", "atom": "Ga1", "which": "part of the defect itself, on no site of Ga's own or sharing one", "neighbours_in_r²SCAN": "3 N at 1.96 to 1.98 Å, 1 P at 2.42 Å and 6 Ga at 2.43 to 2.62 Å", "Bader_charge_in_r²SCAN_e": 1.44, "against": "the line of Ga in the perfect crystal", "shift_eV": {"r²SCAN": 2.63, "HSE06": 2.76, "PBEsol": 2.5}, "agreement_between_methods": "The three methods agree on the sign. They span 0.26 eV, or 10% of their mean size.", "parts_in_r²SCAN_eV": {"initial_state": 3.04, "screening": -0.41}, "alignment_and_images_included_in_r²SCAN_eV": 1.13, "reference_sites_in_r²SCAN": [{"neighbours": "4 N at 1.95 Å", "Bader_charge_e": 1.61}]}, {"line": "N 1s", "atom": "N5", "which": "the N whose bonds the defect changes most, or one of several such, which is on or near a site of its own, 2.0 Å from the nearest part of the defect", "neighbours_in_r²SCAN": "5 Ga at 1.98 to 2.11 Å", "Bader_charge_in_r²SCAN_e": -1.63, "against": "the line of N in the perfect crystal", "shift_eV": {"r²SCAN": 1.74, "HSE06": 1.82, "PBEsol": 1.68}, "agreement_between_methods": "The three methods agree on the sign. They span 0.14 eV, or 8% of their mean size.", "parts_in_r²SCAN_eV": {"initial_state": 1.98, "screening": -0.24}, "alignment_and_images_included_in_r²SCAN_eV": 1.09, "reference_sites_in_r²SCAN": [{"neighbours": "4 Ga at 1.95 Å", "Bader_charge_e": -1.61}]}], "structure_in_r²SCAN": {"shape": "One Ga lies between the sites, with 3 N at 1.96 to 1.98 Å, 1 P at 2.42 Å and 6 Ga at 2.43 to 2.62 Å. One P lies on a 4-fold site of N, with 5 Ga at 2.24 to 2.42 Å. Those two atoms are 2.42 Å apart.", "largest_force_eV_per_Å": 0.02, "triplet_above_the_closed_shell_at_this_structure_and_k_point_eV": 2.75, "nearest_and_most_shifted_atoms": {"columns": "atom, x, y and z (Å from the defect's middle), Bader charge (e), and initial-state shift (eV; Ga 2p, N 1s and P 2p) from its own site in the perfect crystal, or for one of the defect's own atoms from its reference", "rows": ["Ga1 -0.730 -0.425 0.869 +1.44 +3.04", "P2 0.731 0.426 -0.869 -1.06 -3.75", "N3 0.712 -1.426 1.742 -1.63 +1.94", "N4 -0.879 1.327 1.742 -1.63 +1.94", "N5 -2.310 -1.334 1.644 -1.63 +1.98", "Ga6 2.573 1.477 -0.139 +1.48 +1.22", "Ga7 0.742 0.431 -3.138 +1.50 +1.20", "Ga8 0.896 -1.785 -0.322 +1.43 +2.08", "Ga9 -1.105 1.667 -0.319 +1.42 +2.07", "Ga10 -2.562 -1.472 -0.426 +1.58 +1.83", "Ga11 0.938 0.539 2.495 +1.57 +1.93", "Ga12 -0.836 -2.484 2.484 +1.59 +1.55", "Ga13 -2.570 0.516 2.481 +1.59 +1.54", "N14 -0.866 -2.376 -0.889 -1.59 +1.52", "N15 -2.505 0.449 -0.892 -1.59 +1.51", "N16 2.378 1.368 -3.523 -1.59 +0.89"]}, "references": {"P_Ga(+2)": "One P lies on a 4-fold site of Ga, with 4 N at 1.69 to 1.70 Å."}, "primitive_cell_Å": ["3.1839 0.0000 0.0000", "-1.5920 2.7574 0.0000", "0.0000 0.0000 5.1846"], "supercell_matrix": [[3, -1, 1], [-2, -3, 2], [1, -2, -2]], "nearest_image_Å": 12.6}, "run_times": ["r²SCAN relaxation in VASP, with core levels and a triplet's single point, 2 runs (156 to 157 atoms): 953 to 1,666 s each on 16 vCPUs (AMD EPYC).", "r²SCAN relaxation of the perfect cell in VASP, with core levels (156 atoms): 701 s on 16 vCPUs (AMD EPYC).", "r²SCAN single point in VASP, and its Bader charges in critic2, 3 runs (156 to 157 atoms): 596 to 612 s each on 16 vCPUs (AMD EPYC, Intel Xeon).", "r²SCAN single points without a core hole and with each, in VASP, from a semilocal warm-up, 4 runs (156 to 157 atoms): 570 to 1,892 s each on 16 vCPUs (AMD EPYC).", "HSE06 single point without a core hole, in VASP, from a semilocal warm-up, 3 runs (156 to 157 atoms): 2,186 to 3,015 s each on 16 vCPUs (AMD EPYC, Intel Xeon).", "HSE06 single point with a core hole, in VASP, from a semilocal warm-up, 6 runs (156 to 157 atoms): 1,786 to 3,425 s each on 16 vCPUs (AMD EPYC, Intel Xeon).", "PBEsol single points without a core hole and with each, in VASP, from a semilocal warm-up, 4 runs (156 to 157 atoms): 486 to 1,317 s each on 16 vCPUs (AMD EPYC).", "PBEsol single point without a core hole, in VASP, from a semilocal warm-up (156 atoms): 181 s on 16 vCPUs (Intel Xeon)."]}